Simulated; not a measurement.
{"formula": "Sc3AlSi2", "space_group": "Immm", "property": "Bader charges", "method": {"name": "r²SCAN, with Bader's analysis of the density", "program": "our DFT code", "known_error": "In our tests on over 100 crystals, our DFT code's and VASP's mean charges of an element differed by 0.01 e in the median, and by about 0.3 e at most, in perchlorates, where our DFT code's match a calculation with all the electrons."}, "notes": ["Sites are numbered by element in the order of the structure's list, and are given only where an element's atoms differ by 0.05 e or more.", "A Bader charge is not an oxidation state: in a salt it's usually smaller, and in an alloy it also counts how the atoms share the space.", "Our own script averages the atoms' charges, and gives any maximum of the density on a bond between two like atoms of a non-metal or metalloid to those atoms.", "Electrons between the atoms, as in an electride, count as an atom's unless the density has a maximum there."], "structure": {"cell": {"a": 3.869, "b": 4.073, "c": 14.287}, "sites": [["Sc", "2a", 0, 0, 0], ["Sc", "4j", 0.5, 0, 0.1743], ["Al", "2c", 0.5, 0.5, 0], ["Si", "4j", 0.5, 0, 0.3674]], "relaxed_in": "r²SCAN", "starting_structure": "a calculated one from the Alexandria database"}, "values": {"mean_charges_e": {"Sc": 1.45, "Al": 0.29, "Si": -2.32}, "charges_of_unlike_sites_e": {"Sc1": 1.34, "Sc2": 1.5}, "mean_basin_volumes_Å3": {"Sc": 12.0, "Al": 15.6, "Si": 30.5}}, "ground_state": {"method": "r²SCAN", "program": "our DFT code", "energy_above_hull_meV_per_atom": 40, "magnetic_order": "none"}, "run_times": {"this_property": ["Our DFT code, r²SCAN single point with Bader charges (6 atoms, 800 k-points): 14 s on 4 vCPUs (AMD EPYC)."]}}